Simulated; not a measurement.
{"formula": "CsRbSnF4", "space_group": "I4mm", "property": "band gap", "method": {"name": "HSE06, without phonons or spin–orbit coupling, but for the values that name the coupling", "program": "dft"}, "notes": ["The change that spin–orbit coupling makes to the gap is from HSE06 made self-consistent with it.", "Coordinates of k are in the reciprocal axes of the conventional cell."], "structure": {"cell": {"a": 4.298, "c": 17.26}, "sites": [["Cs", "2a", 0, 0, 0], ["Rb", "2a", 0, 0, 0.3237], ["Sn", "2a", 0, 0, 0.6862], ["F", "2a", 0, 0, 0.4758], ["F", "2a", 0, 0, 0.8081], ["F", "4b", 0, 0.5, 0.2179]], "relaxed_in": "r²SCAN+rVV10", "starting_structure": "a calculated one from the Alexandria database"}, "values": {"band_gap_eV": 4.43, "gap_type": "indirect", "valence_top_at": "zone-boundary point k = (0.5, 0.5, 0)", "conduction_bottom_at": "zone-boundary point k = (0, 0, 1)", "least_direct_gap_eV": 4.77, "least_direct_gap_at": "zone-boundary point k = (0.5, 0.5, 0)", "band_gap_with_spin_orbit_eV": 4.43, "least_direct_gap_with_spin_orbit_eV": 4.72}, "ground_state": {"method": "r²SCAN+rVV10", "program": "dft", "energy_above_hull_meV_per_atom": 69, "band_gap_eV": 3.82, "band_gap_with_spin_orbit_eV": 3.81, "magnetic_order": "none"}, "notes_on_the_results": {"on_the_method": {"known_error": "In our tests on ten ionic halides to which it gave 4 to 6 eV, HSE06 was 1.1 to 2.6 eV narrower than the measured band gap."}}, "run_times": {"this_property": ["HSE06 single point with band energies, 2 runs (7 atoms): 8 s (25 k-points, bands at 2 k-points) and 16 s (75 k-points, bands at 5 k-points) on 16 vCPUs (Intel Xeon).", "HSE06+SOC single point with band energies (7 atoms, 25 k-points, bands at 2 k-points): 23 s on 16 vCPUs (Intel Xeon).", "Together these used 13 vCPU-minutes."]}}